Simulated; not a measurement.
{"formula": "TiGeTe", "space_group": "P4/nmm", "property": "electric field gradients and quadrupole couplings", "method": {"name": "r²SCAN+rVV10", "program": "dft", "known_error": "In our tests on 74 crystals, 83 quadrupole couplings of various elements lay typically 10% from the measured ones, and within 25% four times in five, though small ones can be far off."}, "notes": ["The gradients are for atoms at rest. Vzz is the tensor's principal value of largest size. A coupling is the size of eQVzz/h, for the isotope's tabulated quadrupole moment Q (Stone, IAEA, INDC(NDS)-0833, 2021).", "Spin–orbit coupling is left out, which can move the gradients at and beside Te. In our tests it moved some heavy elements' by next to nothing, and Bi's in Bi₂Se₃ by over half."], "caution": "Some of these results are doubtful; see the notes after them.", "values": {"sites": {"Ti": {"Vzz_1e21_V_per_m2": 0.16, "asymmetry": 0.0, "Vzz_axis": "along c", "isotope": "49Ti", "quadrupole_coupling_size_MHz": 0.957, "highest_NQR_line_MHz": 0.205}, "Ge": {"Vzz_1e21_V_per_m2": -13.1, "asymmetry": 0.0, "isotope": "73Ge", "quadrupole_coupling_size_MHz": 62.1, "highest_NQR_line_MHz": 10.3}, "Te": {"Vzz_1e21_V_per_m2": -4.8, "asymmetry": 0.0}}}, "structure": {"origin_choice": 2, "cell": {"a": 3.633, "c": 9.433}, "sites": [["Ti", "2c", 0.25, 0.25, 0.2154], ["Ge", "2a", 0.75, 0.25, 0], ["Te", "2c", 0.25, 0.25, 0.6545]], "relaxed_in": "r²SCAN+rVV10", "starting_structure": "a calculated one from the Open Quantum Materials Database"}, "ground_state": {"method": "r²SCAN+rVV10", "program": "dft", "energy_above_hull_meV_per_atom": 0, "magnetic_order": "none"}, "notes_on_the_results": {"notes": ["At Ti, a coarser mesh of k-points changes the gradient by 5%.", "At Ge and Te, a coarser mesh of k-points may change the gradient by up to a quarter, or by 0.04 × 10²¹ V/m² where it is small."]}, "run_times": {"this_property": ["r²SCAN+rVV10 single point with electric field gradients (6 atoms, 3,072 k-points): 12 s on 16 vCPUs (AMD EPYC).", "r²SCAN+rVV10 single point with electric field gradients (6 atoms, 1,568 k-points): 23 s on 4 vCPUs (AMD EPYC).", "Together these used 4.7 vCPU-minutes."]}}